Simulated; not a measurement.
{"molecule": "AlMe(OH)2", "what": "The cross section and rate for the ionisation of dihydroxo(methyl)aluminium by electrons, with its polarisability, in the gas", "formula": "CH5AlO2", "ligands": {"Me": "methyl", "OH": "hydroxo"}, "about": "Each species is calculated as one molecule in vacuum, in its lowest form found. Molecules are chosen to fill series, and some have never been made.", "series": ["The ions of MMe(OH)2, in the gas", "The ions of Al(OH)2X, in the gas", "The ions of AlMeX2, in the gas", "The ions of AlMe₃₋ₙ(OH)ₙ, in the gas", "The ions of AlMe(OH)ₙ, in the gas"], "method": {"structure": "The lowest form found of the neutral, a singlet, from starts that the learned potential OrbMol-v2 proposed. It was relaxed in ωB97X-D3(BJ), in PySCF.", "cross_section": "The binary-encounter-Bethe (BEB) model of Kim and Rudd (Phys. Rev. A 50, 3954), a formula with no fitted constant, on the binding and kinetic energies of Hartree–Fock orbitals from PySCF 2.15.1. Those are in def2-TZVP. The level with the largest share (94%) of the orbital that ωB97X-D3(BJ)'s ion lacks is moved to ωB97M-V's vertical ionisation energy, as is any that lies above that, and the others keep Hartree–Fock's energies, which are often too deep. The rates depend strongly on those levels, so they're rougher than the peak. It's the total over all the ions that a collision gives, but leaves out excitation followed by autoionisation. Orbitals of like energies are listed together. Atoms beyond Ne have that basis uncontracted, and SBKJC core potentials, after Huo and Kim (Chem. Phys. Lett. 319, 576). Ionisation from those cores is left out.", "on_G₀W₀'s_levels": "The same sum, on ωB97X-D3(BJ)'s orbitals in that basis, with their binding energies from PySCF's G₀W₀ (density-fitted, by analytic continuation), and with no level moved. Each estimates a band of the photoelectron spectrum, without spin–orbit coupling, though beyond about 20 eV a real band often breaks up into satellites. Levels that DFT puts deeper than 40 eV only keep DFT's energies, and are marked so. A level's make-up is Löwdin's, in the free atoms' orbitals.", "dipole_and_polarisability": "ωB97M-V without its VV10 term, in PySCF, with all electrons in x2c-TZVPPall and diffuse functions. The polarisability is the electronic part alone, from the dipole in small static fields."}, "checks_against_measurements": ["On 13 measured peak cross sections of main-group molecules (etchants, CO2 and halides of Si, Ga, Ge and Sn), BEB on Hartree–Fock's levels is off by a mean of 1.54 Å² (20.6%), and it misses the limits that were set beforehand (20% in values, 50% in their differences, and 85% of those with the right sign). Its mean signed error is -9.8%, and its largest is 3.71 Å². Its differences between related molecules are 38% off, and 10 of the 11 that are clearly not zero have the right sign. On those 13, BEB on G₀W₀'s levels is off by 22.7%, and misses the limits too. On 7 more (alcohols, oxides of nitrogen and C2H2), which are too few to judge, the two are off by 12.5% and 20.6%, or 16.1% and 19.5% with a rough value for SiMe4.", "The rates, and the cross sections away from the peak, aren't checked.", "On 240 measured photoelectron bands up to 20 eV, of 50 small closed-shell molecules with no metal (matched in order), G₀W₀ is off by a mean of 0.24 eV (1.6%) and at most 1.0 eV, which passes the limit of 3% that was set beforehand. On 58 measured first bands of closed shells, many with heavy atoms, G₀W₀ is off by a mean of 0.15 eV (1.3%) and at most 0.5 eV, which passes the limit of 3% that was set beforehand. Radicals' aren't checked.", "On 16 measured polarisabilities (of hydrides, halides, three metallocenes and OsO4), ωB97M-V is off by a mean of 0.31 Å³ (3.6%), which passes the limit of 6% that was set beforehand, as do its trends. It had no case like this one, so this counts as unchecked."], "vertical_ionisation_energy_eV": {"ωB97M-V": 10.96, "PBE0-D3(BJ)": 10.67, "r²SCAN-D4": 10.38, "B2GP-PLYP-D3(BJ)": 10.91, "CCSD(T)": 11.06}, "Hartree–Fock_orbitals_[binding_eV,kinetic_eV,electrons]": [[11.8, 30.9, 2, "moved to the ionisation energy"], [13.1, 57.9, 2], [13.6, 53.2, 2], [14.0, 58.4, 2], [14.3, 47.9, 2], [14.8, 25.4, 2], [14.9, 30.6, 2], [18.0, 50.7, 2], [18.7, 47.0, 2], [25.1, 32.1, 2], [35.3, 72.0, 4], [304.6, 435.9, 2], [558.6, 794.4, 4]], "BEB_cross_section_Å²": {"12 eV": 0.113, "15 eV": 0.677, "20 eV": 2.61, "30 eV": 5.54, "50 eV": 8.12, "70 eV": 8.84, "100 eV": 8.8, "200 eV": 7.21, "500 eV": 4.34, "1000 eV": 2.66}, "its_peak": {"eV": 82, "Å²": 8.91}, "BEB_rate_coefficient_for_Maxwellian_electrons_m³_per_s": {"kT = 2 eV": {"value": 1.1e-16, "with_the_methods'_highest_and_lowest_ionisation_energies": [1e-16, 1.3e-16]}, "kT = 3 eV": {"value": 1.1e-15, "with_the_methods'_highest_and_lowest_ionisation_energies": [1.1e-15, 1.3e-15]}, "kT = 5 eV": {"value": 9e-15, "with_the_methods'_highest_and_lowest_ionisation_energies": [8.8e-15, 9.6e-15]}, "kT = 10 eV": {"value": 5.4e-14, "with_the_methods'_highest_and_lowest_ionisation_energies": [5.3e-14, 5.6e-14]}}, "on_G₀W₀'s_levels": {"G₀W₀_levels_[binding_eV,kinetic_eV,electrons,make-up]": [[11.2, 37.5, 2, "56% C 2p, 28% O 2p"], [11.8, 59.1, 2, "99% O 2p"], [12.4, 53.2, 2, "87% O 2p"], [12.6, 59.4, 2, "93% O 2p"], [13.1, 47.8, 2, "64% O 2p"], [14.2, 26.2, 4, "57% C 2p, 36% H 1s"], [16.9, 52.1, 2, "73% O 2p"], [17.5, 47.1, 2, "71% O 2p"], [22.3, 32.9, 2, "51% C 2s, 38% H 1s"], [30.6, 72.6, 4, "74% O 2s"], [278.8, 435.5, 2, "99% C 1s", "DFT's"], [522.2, 793.9, 4, "100% O 1s", "DFT's"]], "BEB_cross_section_Å²": {"12 eV": 0.0841, "15 eV": 1.03, "20 eV": 3.22, "30 eV": 6.4, "50 eV": 9.15, "70 eV": 9.85, "100 eV": 9.74, "200 eV": 7.92, "500 eV": 4.74, "1000 eV": 2.89}, "its_peak": {"eV": 79, "Å²": 9.9}, "BEB_rate_coefficient_for_Maxwellian_electrons_m³_per_s": {"kT = 2 eV": 1.4e-16, "kT = 3 eV": 1.4e-15, "kT = 5 eV": 1.1e-14, "kT = 10 eV": 6.3e-14}, "agreement": "Its first level, at 11.17 eV, is 2% above ωB97M-V's vertical ionisation energy. Its peak is 11% above that on Hartree–Fock's levels, and its rate at kT = 3 eV is 27% above theirs."}, "in_ωB97M-V": {"dipole_moment_D": 1.46, "mean_polarisability_Å³": 6.76}, "atoms_in_ωB97X-D3(BJ)_Å": "Al 0.000 0.000 0.000; C -1.476 -1.243 -0.202; H -2.430 -0.765 0.045; H -1.560 -1.608 -1.230; H -1.358 -2.107 0.456; O 1.137 -0.241 1.239; H 1.878 0.349 1.374; O 0.239 1.357 -1.002; H -0.325 1.586 -1.739", "run_times": ["ωB97X-D3(BJ) relaxations of a neutral species, with its vibrations, and its single points in four functionals and with spin–orbit coupling, and its ions at that structure, its Hartree–Fock orbitals and its dipole in small fields, in PySCF (9 atoms): 364 s on 4 vCPUs (Intel Xeon).", "ωB97X-D3(BJ) single points of a neutral and its cation, with the neutral's Hartree–Fock orbitals and G0W0 levels, in PySCF (9 atoms): 40 s on 4 vCPUs (Intel Xeon)."]}